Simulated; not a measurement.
{"formula": "Ag2GeSbSe4", "space_group": "Pmn2_1", "property": "orbital make-up of the electronic states", "method": {"name": "r²SCAN+rVV10, with Löwdin's projections of the states", "program": "our DFT code", "known_error": "In our tests on 61 crystals, our DFT code and VASP agreed within 0.05 eV on a centre and 1 point on a share nine times in ten, but another choice of orbitals often changes a share by 10 to 60% of itself, and typically moves a centre by 0.1 eV, or by 0.3 for an early metal's d and 0.7 for a metal's p."}, "notes": ["Our DFT code projects the states on free atoms' orbitals, made orthogonal by Löwdin's method, and our own script averages over energy, so counts and shares are approximate.", "A shell's centre is the mean energy of the middle 80% of its filled states, over all its element's atoms, and its marks are the means around their 10% and 90% points. Its count includes its share of the bonds, so a formally empty shell has one too.", "Energies are from the Fermi level, and states are counted down to −12 eV, or −17 for Ge 4s, Ge 4p, Sb 5s, Sb 5p and Se 4p. A shell may have gaps between its marks, so its centre is a mean and needn't be a level. Weight in a distant band can pull a mark far out, and the centre too.", "Densities of states are of both spins, and are converged to about 5%, except beside narrow peaks and in dips. Those at the Fermi level are averaged over about 0.1 eV, so beside a steep edge they take in its tail.", "The rest of the states lies in shells that aren't named, such as most elements' outer s, or in no orbital, as between the atoms. Most metals' empty p shells aren't projected on, so their neighbours' counts and shares take in part of that weight.", "These states are calculated without spin–orbit coupling, which would split Sb 5p and Se 4p."], "caution": "The crystal's structure or ground state is in some doubt; see the notes after the results.", "values": {"filled_shells": {"Ag 4d": {"electrons_per_atom": 9.8, "centre_eV": -3.84, "lower_mark_eV": -4.9, "upper_mark_eV": -2.4}, "Ge 4s": {"electrons_per_atom": 1.8, "centre_eV": -7.38, "lower_mark_eV": -11.7, "upper_mark_eV": -1.4}, "Ge 4p": {"electrons_per_atom": 2.0, "centre_eV": null, "lower_mark_eV": null, "upper_mark_eV": -1.1}, "Sb 5s": {"electrons_per_atom": 1.8, "centre_eV": -9.07, "lower_mark_eV": -13.6, "upper_mark_eV": -2.4}, "Sb 5p": {"electrons_per_atom": 2.6, "centre_eV": null, "lower_mark_eV": null, "upper_mark_eV": -1.0}, "Se 4p": {"electrons_per_atom": 4.5, "centre_eV": -3.27, "lower_mark_eV": -6.3, "upper_mark_eV": -0.8}}, "states_at_the_fermi_level_per_eV_per_atom": 0.41, "mean_states_per_eV_per_atom_in_ranges_from_the_fermi_level": {"−1.5 to 0 eV": 0.52, "−0.3 to 0 eV": 0.46, "0 to 0.3 eV": 0.37, "0 to 1.5 eV": 0.24}, "shares_at_the_fermi_level_percent": {"Se 4p": 60, "Ag 4d": 18, "Sb 5p": 10, "Ge 4p": 5, "Ge 4s": 2, "Sb 5s": 1, "the rest": 5}, "states_at_the_fermi_level_per_eV_per_atom_of_its_element": {"Ag 4d": 0.29, "Ge 4s": 0.07, "Ge 4p": 0.16, "Sb 5s": 0.04, "Sb 5p": 0.32, "Se 4p": 0.5}}, "structure": {"cell": {"a": 11.143, "b": 5.631, "c": 5.659}, "sites": [["Ag", "4b", 0.25, 0.252, 0], ["Ge", "2a", 0, 0.26, 0.5085], ["Sb", "2a", 0, 0.753, 1.0015], ["Se", "2a", 0, 0.239, 0.9664], ["Se", "2a", 0, 0.724, 0.4802], ["Se", "4b", 0.2469, 0.2468, 0.4928]], "relaxed_in": "r²SCAN+rVV10", "starting_structure": "a calculated one from the Alexandria database"}, "ground_state": {"method": "r²SCAN+rVV10", "program": "our DFT code", "energy_above_hull_meV_per_atom": 80, "magnetic_order": "none"}, "notes_on_the_results": {"notes": ["Part of Ge 4p lies far down, among the s bands, which pull its lower mark down to −13.4 eV, and can pull its centre too, which comes out at −4.67 eV, so neither is given as a value.", "Part of Sb 5p lies far down, among the s bands, which pull its lower mark down to −12.1 eV, and can pull its centre too, which comes out at −4.68 eV, so neither is given as a value.", "Within 1.5 eV of the Fermi level the density of states, per eV and atom and averaged over about 0.1 eV, is highest (0.60) at the lower end of that range. Within 1.5 eV of the Fermi level it is lowest (0.067) at +0.45 eV.", "The remaining notes are on the crystal's structure and ground state.", "The crystal's relaxation moved far from the starting structure.", "Started from a learned potential's guess instead, DFT relaxes the crystal into another form, with space group Pmn2_1 and 25.08 Å³ per atom, which is 4 meV per atom lower."]}, "run_times": {"this_property": ["Our DFT code, r²SCAN+rVV10 single point with density of states (16 atoms, 196 k-points, 864-point k-mesh for the density of states): 2.6 min on 16 vCPUs (AMD EPYC)."]}}